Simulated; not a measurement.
{"formula": "Ni2TiGe", "space_group": "P6_3/mmc", "property": "band gap", "method": {"name": "HSE06, without phonons or spin–orbit coupling", "program": "dft", "known_error": "In our tests HSE06 closed several narrow gaps, of up to 0.3 eV, and an optical one of 0.75 eV. A zero can also be false where the real crystal has a lower symmetry."}, "values": {"band_gap_eV": 0.0}, "structure": {"cell": {"a": 3.947, "c": 7.656}, "sites": [["Ni", "4f", "1/3", "2/3", 0.5869], ["Ti", "2c", "1/3", "2/3", 0.25], ["Ge", "2a", 0, 0, 0]], "relaxed_in": "r²SCAN", "starting_structure": "a guess, made by putting other elements into a known structure and scaling its cell"}, "ground_state": {"method": "r²SCAN", "program": "dft", "energy_above_hull_meV_per_atom": 44, "band_gap_eV": 0.0, "magnetic_order": "none"}, "run_times": {"this_property": ["HSE06 single point with band energies (8 atoms, 196 k-points, bands at 6 k-points): 25 s on 16 vCPUs (AMD EPYC)."]}}